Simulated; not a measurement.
{"series": "Ions by the loss of Cl from MCl(OH)3, in the gas", "what_changes": "the central atom, M", "about": "These values are gathered from the members' own records, and the series may have further members that aren't given here. A pair of members is compared in the methods that have both. The methods disagree on it if two put it in opposite orders, each by more than any stated margin, and it's otherwise too close to tell if one is within that margin. Signs are counted likewise. A percentage is null where the mean size is within the margin. Agreement between methods doesn't show that they're right.", "quantities": [{"quantity": "the threshold at 0 K of dissociative attachment, with the electron on what is lost, in eV", "methods_and_checks": ["A threshold is the least energy that an electron has to bring for the parts at rest, with no barrier or resonance calculated, and a negative one means that the step gives out energy. Single points in PySCF, in a triple-zeta basis with diffuse functions (quadruple zeta for CCSD(T)), on ωB97X-D3(BJ) structures, with a shared spin–orbit shift and, unless the value is vertical, zero-point energy. A member may never have been made. Each ion has the lowest form that any start reached. Other isomers weren't searched for, and may lie lower. Thresholds of attachment aren't checked against measurements."], "members": [{"member": "e⁻ + TiCl(OH)3 → Ti(OH)3 + Cl⁻", "ωB97M-V": 0.48, "PBE0-D3(BJ)": 0.67, "r²SCAN-D4": 0.93, "B2GP-PLYP-D3(BJ)": 0.75, "CCSD(T)": 0.72}, {"member": "e⁻ + ZrCl(OH)3 → Zr(OH)3 + Cl⁻", "ωB97M-V": 1.57, "PBE0-D3(BJ)": 1.57, "r²SCAN-D4": 1.57, "B2GP-PLYP-D3(BJ)": 1.65, "CCSD(T)": 1.6}, {"member": "e⁻ + HfCl(OH)3 → Hf(OH)3 + Cl⁻", "ωB97M-V": 1.83, "PBE0-D3(BJ)": 1.78, "r²SCAN-D4": 1.79, "B2GP-PLYP-D3(BJ)": 1.87, "CCSD(T)": 1.82}, {"member": "e⁻ + SiCl(OH)3 → Si(OH)3 + Cl⁻", "ωB97M-V": 1.57, "PBE0-D3(BJ)": 1.44, "r²SCAN-D4": 1.38, "B2GP-PLYP-D3(BJ)": 1.49, "CCSD(T)": 1.57}, {"member": "e⁻ + GeCl(OH)3 → Ge(OH)3 + Cl⁻", "ωB97M-V": 0.51, "PBE0-D3(BJ)": 0.53, "r²SCAN-D4": 0.45, "B2GP-PLYP-D3(BJ)": 0.58, "CCSD(T)": 0.66}, {"member": "e⁻ + SnCl(OH)3 → Sn(OH)3 + Cl⁻", "ωB97M-V": 0.15, "PBE0-D3(BJ)": 0.15, "r²SCAN-D4": 0.07, "B2GP-PLYP-D3(BJ)": 0.17, "CCSD(T)": 0.27}], "agreement": {"margin": 0.05, "all methods": {"on_each_member's_sign": {"agree": 6, "disagree": 0}, "on_each_pair's_order": {"agree": 13, "disagree": 0, "too_close_to_tell": 2}}, "PBE0-D3(BJ) against ωB97M-V": {"on_each_member's_sign": {"agree": 6, "disagree": 0}, "on_each_pair's_order": {"agree": 13, "disagree": 0, "too_close_to_tell": 2}, "mean_difference": 0.005, "mean_absolute_difference_as_percent_of_the_mean_size": 6.4, "mean_absolute_difference_in_changes_between_members_as_percent_of_their_mean_size": 14.2}, "r²SCAN-D4 against ωB97M-V": {"on_each_member's_sign": {"agree": 6, "disagree": 0}, "on_each_pair's_order": {"agree": 13, "disagree": 0, "too_close_to_tell": 2}, "mean_difference": 0.0133, "mean_absolute_difference_as_percent_of_the_mean_size": 13.4, "mean_absolute_difference_in_changes_between_members_as_percent_of_their_mean_size": 27.2}, "B2GP-PLYP-D3(BJ) against ωB97M-V": {"on_each_member's_sign": {"agree": 6, "disagree": 0}, "on_each_pair's_order": {"agree": 13, "disagree": 0, "too_close_to_tell": 2}, "mean_difference": 0.0667, "mean_absolute_difference_as_percent_of_the_mean_size": 9.2, "mean_absolute_difference_in_changes_between_members_as_percent_of_their_mean_size": 15.4}, "CCSD(T) against ωB97M-V": {"on_each_member's_sign": {"agree": 6, "disagree": 0}, "on_each_pair's_order": {"agree": 13, "disagree": 0, "too_close_to_tell": 2}, "mean_difference": 0.0883, "mean_absolute_difference_as_percent_of_the_mean_size": 9.0, "mean_absolute_difference_in_changes_between_members_as_percent_of_their_mean_size": 14.1}}}, {"quantity": "the threshold at 0 K of dissociative ionisation, in eV", "methods_and_checks": ["A threshold is the least energy that an electron has to bring for the parts at rest, with no barrier or resonance calculated, and a negative one means that the step gives out energy. Single points in PySCF, in a triple-zeta basis with diffuse functions (quadruple zeta for CCSD(T)), on ωB97X-D3(BJ) structures, with a shared spin–orbit shift and, unless the value is vertical, zero-point energy. A member may never have been made. Each ion has the lowest form that any start reached. Other isomers weren't searched for, and may lie lower. The check that follows covers only the members that are marked as within it. On 16 measured thresholds of dissociative ionisation (of halomethanes, three hydrides and three carbonyls), ωB97M-V is off by a mean of 0.25 eV (2.1%), which passes the limit of 3% that was set beforehand, as do its trends."], "members": [{"member": "e⁻ + TiCl(OH)3 → Ti(OH)3⁺ + Cl + 2 e⁻", "ωB97M-V": 11.53, "PBE0-D3(BJ)": 11.53, "r²SCAN-D4": 11.63, "B2GP-PLYP-D3(BJ)": 11.54, "CCSD(T)": 11.62}, {"member": "e⁻ + ZrCl(OH)3 → Zr(OH)3⁺ + Cl + 2 e⁻", "ωB97M-V": 11.48, "PBE0-D3(BJ)": 11.42, "r²SCAN-D4": 11.48, "B2GP-PLYP-D3(BJ)": 11.51, "CCSD(T)": 11.52}, {"member": "e⁻ + HfCl(OH)3 → Hf(OH)3⁺ + Cl + 2 e⁻", "ωB97M-V": 11.79, "PBE0-D3(BJ)": 11.72, "r²SCAN-D4": 11.82, "B2GP-PLYP-D3(BJ)": 11.8, "CCSD(T)": 11.79}, {"member": "e⁻ + SiCl(OH)3 → Si(OH)3⁺ + Cl + 2 e⁻", "ωB97M-V": 11.75, "PBE0-D3(BJ)": 11.78, "r²SCAN-D4": 11.81, "B2GP-PLYP-D3(BJ)": 11.68, "CCSD(T)": 11.79}, {"member": "e⁻ + GeCl(OH)3 → Ge(OH)3⁺ + Cl + 2 e⁻", "ωB97M-V": 11.78, "PBE0-D3(BJ)": 11.77, "r²SCAN-D4": 11.82, "B2GP-PLYP-D3(BJ)": 11.73, "CCSD(T)": 11.8}, {"member": "e⁻ + SnCl(OH)3 → Sn(OH)3⁺ + Cl + 2 e⁻", "ωB97M-V": 11.8, "PBE0-D3(BJ)": 11.74, "r²SCAN-D4": 11.79, "B2GP-PLYP-D3(BJ)": 11.73, "CCSD(T)": 11.81}], "agreement": {"margin": 0.05, "all methods": {"on_each_member's_sign": {"agree": 6, "disagree": 0}, "on_each_pair's_order": {"agree": 8, "disagree": 1, "too_close_to_tell": 6}}, "PBE0-D3(BJ) against ωB97M-V": {"on_each_member's_sign": {"agree": 6, "disagree": 0}, "on_each_pair's_order": {"agree": 8, "disagree": 0, "too_close_to_tell": 7}, "mean_difference": -0.0283, "mean_absolute_difference_as_percent_of_the_mean_size": 0.3, "mean_absolute_difference_in_changes_between_members_as_percent_of_their_mean_size": 30.3}, "r²SCAN-D4 against ωB97M-V": {"on_each_member's_sign": {"agree": 6, "disagree": 0}, "on_each_pair's_order": {"agree": 8, "disagree": 0, "too_close_to_tell": 7}, "mean_difference": 0.0367, "mean_absolute_difference_as_percent_of_the_mean_size": 0.3, "mean_absolute_difference_in_changes_between_members_as_percent_of_their_mean_size": 30.7}, "B2GP-PLYP-D3(BJ) against ωB97M-V": {"on_each_member's_sign": {"agree": 6, "disagree": 0}, "on_each_pair's_order": {"agree": 8, "disagree": 0, "too_close_to_tell": 7}, "mean_difference": -0.0233, "mean_absolute_difference_as_percent_of_the_mean_size": 0.3, "mean_absolute_difference_in_changes_between_members_as_percent_of_their_mean_size": 33.2}, "CCSD(T) against ωB97M-V": {"on_each_member's_sign": {"agree": 6, "disagree": 0}, "on_each_pair's_order": {"agree": 8, "disagree": 0, "too_close_to_tell": 7}, "mean_difference": 0.0333, "mean_absolute_difference_as_percent_of_the_mean_size": 0.3, "mean_absolute_difference_in_changes_between_members_as_percent_of_their_mean_size": 23.2}}}, {"quantity": "the threshold at 0 K of dissociative attachment, with the electron on what remains, in eV", "methods_and_checks": ["A threshold is the least energy that an electron has to bring for the parts at rest, with no barrier or resonance calculated, and a negative one means that the step gives out energy. Single points in PySCF, in a triple-zeta basis with diffuse functions (quadruple zeta for CCSD(T)), on ωB97X-D3(BJ) structures, with a shared spin–orbit shift and, unless the value is vertical, zero-point energy. A member may never have been made. Each ion has the lowest form that any start reached. Other isomers weren't searched for, and may lie lower. Thresholds of attachment aren't checked against measurements."], "members": [{"member": "e⁻ + TiCl(OH)3 → Ti(OH)3⁻ + Cl", "ωB97M-V": 3.88, "PBE0-D3(BJ)": 4.13, "r²SCAN-D4": 4.38, "B2GP-PLYP-D3(BJ)": 4.07, "CCSD(T)": 3.94}, {"member": "e⁻ + ZrCl(OH)3 → Zr(OH)3⁻ + Cl", "ωB97M-V": 4.93, "PBE0-D3(BJ)": 4.88, "r²SCAN-D4": 4.97, "B2GP-PLYP-D3(BJ)": 4.88, "CCSD(T)": 4.75}, {"member": "e⁻ + HfCl(OH)3 → Hf(OH)3⁻ + Cl", "ωB97M-V": 4.97, "PBE0-D3(BJ)": 4.88, "r²SCAN-D4": 5.02, "B2GP-PLYP-D3(BJ)": 4.92, "CCSD(T)": 4.8}, {"member": "e⁻ + SiCl(OH)3 → Si(OH)3⁻ + Cl", "ωB97M-V": 3.72, "PBE0-D3(BJ)": 3.77, "r²SCAN-D4": 3.86, "B2GP-PLYP-D3(BJ)": 3.76, "CCSD(T)": 3.73}, {"member": "e⁻ + GeCl(OH)3 → Ge(OH)3⁻ + Cl", "ωB97M-V": 1.55, "PBE0-D3(BJ)": 1.68, "r²SCAN-D4": 1.68, "B2GP-PLYP-D3(BJ)": 1.63, "CCSD(T)": 1.66}, {"member": "e⁻ + SnCl(OH)3 → Sn(OH)3⁻ + Cl", "ωB97M-V": 0.73, "PBE0-D3(BJ)": 0.8, "r²SCAN-D4": 0.8, "B2GP-PLYP-D3(BJ)": 0.66, "CCSD(T)": 0.74}], "agreement": {"margin": 0.05, "all methods": {"on_each_member's_sign": {"agree": 6, "disagree": 0}, "on_each_pair's_order": {"agree": 14, "disagree": 0, "too_close_to_tell": 1}}, "PBE0-D3(BJ) against ωB97M-V": {"on_each_member's_sign": {"agree": 6, "disagree": 0}, "on_each_pair's_order": {"agree": 14, "disagree": 0, "too_close_to_tell": 1}, "mean_difference": 0.06, "mean_absolute_difference_as_percent_of_the_mean_size": 3.2, "mean_absolute_difference_in_changes_between_members_as_percent_of_their_mean_size": 7.2}, "r²SCAN-D4 against ωB97M-V": {"on_each_member's_sign": {"agree": 6, "disagree": 0}, "on_each_pair's_order": {"agree": 14, "disagree": 0, "too_close_to_tell": 1}, "mean_difference": 0.155, "mean_absolute_difference_as_percent_of_the_mean_size": 4.7, "mean_absolute_difference_in_changes_between_members_as_percent_of_their_mean_size": 8.3}, "B2GP-PLYP-D3(BJ) against ωB97M-V": {"on_each_member's_sign": {"agree": 6, "disagree": 0}, "on_each_pair's_order": {"agree": 14, "disagree": 0, "too_close_to_tell": 1}, "mean_difference": 0.0233, "mean_absolute_difference_as_percent_of_the_mean_size": 2.4, "mean_absolute_difference_in_changes_between_members_as_percent_of_their_mean_size": 5.7}, "CCSD(T) against ωB97M-V": {"on_each_member's_sign": {"agree": 6, "disagree": 0}, "on_each_pair's_order": {"agree": 14, "disagree": 0, "too_close_to_tell": 1}, "mean_difference": -0.0267, "mean_absolute_difference_as_percent_of_the_mean_size": 2.7, "mean_absolute_difference_in_changes_between_members_as_percent_of_their_mean_size": 6.8}}}]}